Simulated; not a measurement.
{"material": "amorphous Sb₃₄Ge₂₉Te₃₇", "nominal_atomic_percent": {"Ge": 29.0, "Sb": 34.0, "Te": 37.0}, "how_its_cells_were_made": "A learned potential (a NEP) cooled 6 melts of about 100 atoms (starting temperature 1200 K) at 0.7 K/ps, under 0.3 GPa, and another, PET-MAD, annealed them. VASP, in r²SCAN+rVV10 without spin, then relaxed each glass's atoms and volume at 0 K. The melts were cooled under a load, which was chosen to bring six trial glasses near their measured densities. So fast a quench leaves more disorder than a real glass has, and the composition may really crystallise or unmix.", "cell": "Number 1 of 6. One cell's values scatter about the glass's.", "atoms_in_the_cell": {"Ge": 29, "Sb": 34, "Te": 37}, "structure": {"method": "A learned potential's quench, last relaxed in r²SCAN+rVV10 by our DFT code.", "cubic_cell_side_angstrom": 14.719, "positions_angstrom": {"Ge": [[4.78, 9.52, 2.13], [9.04, 0.7, 7.97], [8.32, 8.19, 3.59], [8.6, 10.9, 12.86], [12.23, 1.48, 13.6], [13.39, 3.86, 10.69], [14.19, 12.36, 8.15], [10.29, 5.75, 9.48], [10.94, 3.66, 10.67], [8.19, 14.67, 14.15], [10.58, 3.3, 13.12], [10.47, 1.22, 4.54], [8.44, 2.41, 14.0], [4.65, 4.73, 6.8], [11.65, 2.75, 3.06], [12.58, 9.05, 0.2], [5.06, 10.25, 9.78], [5.33, 12.69, 9.3], [3.16, 11.96, 6.13], [1.06, 9.86, 1.65], [3.12, 4.45, 10.86], [6.1, 8.95, 6.47], [8.85, 10.65, 4.2], [14.33, 14.59, 5.37], [6.89, 11.18, 5.64], [0.45, 9.92, 11.6], [8.42, 0.63, 3.31], [12.94, 1.88, 1.19], [1.0, 2.45, 3.44]], "Sb": [[6.42, 14.64, 10.77], [14.27, 6.17, 2.95], [5.02, 12.31, 4.08], [11.33, 5.44, 14.57], [7.9, 2.88, 1.86], [7.56, 9.57, 8.96], [14.25, 6.3, 11.53], [10.27, 1.08, 10.37], [9.77, 13.89, 1.51], [1.6, 6.17, 9.49], [8.89, 13.44, 11.89], [4.27, 2.57, 14.33], [7.69, 12.28, 7.96], [6.46, 4.24, 13.57], [14.71, 0.2, 2.25], [4.85, 2.22, 7.81], [11.32, 10.66, 5.49], [2.03, 4.89, 5.82], [9.99, 6.52, 4.95], [7.99, 11.71, 1.89], [5.71, 8.02, 12.84], [4.71, 1.91, 3.59], [14.35, 1.68, 11.93], [12.77, 14.37, 10.51], [8.5, 4.81, 7.5], [12.62, 7.68, 9.5], [10.04, 4.72, 2.34], [5.91, 5.59, 1.56], [0.01, 3.99, 8.36], [13.02, 5.99, 7.21], [6.36, 0.01, 5.01], [9.89, 9.5, 10.91], [4.25, 0.22, 12.62], [0.48, 12.65, 13.98]], "Te": [[8.06, 7.46, 1.01], [7.41, 2.65, 9.11], [11.42, 12.1, 7.95], [2.56, 9.23, 3.67], [11.85, 7.85, 3.26], [0.45, 7.32, 5.77], [5.74, 7.68, 4.08], [5.64, 5.15, 10.89], [11.94, 13.77, 4.28], [1.73, 0.38, 0.02], [9.03, 6.88, 11.56], [6.35, 3.84, 4.95], [2.56, 1.49, 5.41], [0.35, 7.7, 0.38], [14.3, 0.56, 7.91], [6.1, 6.59, 8.09], [3.48, 8.7, 11.21], [6.01, 10.81, 13.12], [2.46, 4.77, 2.98], [3.01, 1.97, 9.97], [13.87, 4.28, 0.5], [0.51, 11.93, 5.49], [4.03, 7.44, 0.38], [5.77, 14.23, 0.27], [1.24, 12.52, 11.29], [13.61, 3.56, 4.67], [10.67, 2.54, 6.79], [3.2, 13.64, 8.14], [2.33, 4.4, 13.3], [11.9, 13.62, 13.33], [0.12, 9.54, 8.95], [3.69, 9.59, 7.43], [13.47, 11.02, 1.91], [9.84, 10.18, 0.38], [10.2, 8.53, 7.02], [2.73, 11.07, 0.1], [12.55, 10.31, 12.45]]}}, "density": {"method": "The volume that VASP's r²SCAN+rVV10 gave after the learned potential's quench.", "known_error": "It was about 4% under the measured density in 32 chalcogenide glasses and films.", "g_per_cm3": 5.71}, "thermal_conductivity": {"method": "Calculated by the harmonic theory of Allen and Feldman, in r²SCAN+rVV10 without spin, by our plane-wave PAW DFT code. That relaxed the cell's atoms again at its volume, to 0.003 eV/Å, and found its force constants by perturbation theory, at 300 eV and Γ. They were interpolated to 4×4×4 wavevectors. The long-ranged forces of the Born charges are left out in this cell, where the filled and empty levels at that k-point, which may be a defect's, lie within 0.5 eV, and the levels there are smeared by 0.05 eV. A mode's diffusivity sums its couplings to the others by the heat flux, and we gave that sum's delta function a Gaussian's standard deviation of 0.31 meV, which is four spacings of the lower half of the modes. The modes have Bose–Einstein statistics, and the structure is frozen at every temperature. Anharmonicity, the long free paths of sound waves, any electrons' heat and a film's interfaces are left out.", "known_error": "It usually reads low, and it failed its check on changes. For about 35 chalcogenide glasses and films at room temperature, it gave a median of about 0.75 of the measured value, and 0.6 to 1.15 for eight in ten. Most bulk selenides read about 0.7, as did Ge₂Sb₂Te₅, the best-measured film, while one laboratory's films and two Te-rich glasses mostly read high. It followed the changes among bulk Ge–Ga–Se glasses, but among like tellurides it did worse than assuming none. Other temperatures are unchecked, and many such glasses soften or crystallise below 600 K.", "at_300_k_w_per_m_k": 0.157, "along_x_y_and_z_at_300_k_w_per_m_k": [0.153, 0.154, 0.164], "by_temperature_w_per_m_k": {"100 K": 0.147, "150 K": 0.153, "200 K": 0.155, "250 K": 0.156, "300 K": 0.157, "400 K": 0.157, "500 K": 0.158, "600 K": 0.158}}, "run_times": ["r²SCAN+rVV10 relaxation, perturbation theory and Allen–Feldman sums in our DFT code (100 atoms): 1,012 s on 16 vCPUs (AMD EPYC)."]}